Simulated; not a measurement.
{"formula": "GaP", "space_group": "P6_3mc", "property": "thermal expansion", "method": {"name": "the quasi-harmonic approximation to first order (Grüneisen's relation), by finite displacements in r²SCAN", "program": "The DFT code for the forces and stresses, with our own scripts for the phonons and their sums", "known_error": "In our test of r²SCAN on 31 insulators without moments, mostly simple and all bonded in three dimensions, the mean coefficient near 300 K was typically 9% from the measured one, and nine in ten were within 20%, while the seven whose axes were compared, all uniaxial, were typically 1 × 10⁻⁶/K off along an axis and 4 at worst, which a crystal that expands more may exceed."}, "notes": ["The phonons are frozen waves at 14 special wavevectors, in supercells of up to 24 atoms, with the crystal pulled and pushed by up to 0.8%.", "The modes and the stiffness are kept as at 0 K, so above 300 K a real crystal's coefficient usually rises further than these do.", "The full quasi-harmonic approximation, which lets the crystal soften as it swells and here, as a simplification, takes each frequency as a straight line in the strain, tends to overshoot in insulators.", "The listed modes are at the volume of 0 K, and their Grüneisen parameters are for pressure from all sides. A single mode's is less sure than a group's, above all at a low frequency.", "Left out are defects, melting and other changes of phase, and any anharmonicity beyond the modes' shift with strain.", "A mean coefficient is over the directions, and at one temperature unless a range is named. The bulk moduli are Reuss's bound. Those at 0 and 300 K are the static lattice's at those temperatures' volumes, so they have only the softening that comes from swelling. The modes are grouped by frequency, and their Grüneisen parameters are weighted by heat capacity. Those, the thermal pressures and any compliances are at the volume of 0 K with zero-point motion, and the mean coefficient is the thermal pressure over three times the modulus there.", "Wavevectors q are in the reciprocal axes of the conventional cell.", "The remaining notes are on the crystal's structure and ground state.", "The gap in r²SCAN is typically 20 to 30% too narrow, by our tests."], "values": {"mean_linear_expansion_at_300_K_1e-6_per_K": 5.3, "expansion_by_axis_at_300_K_1e-6_per_K": {"a": 5.3, "b": 5.3, "c": 5.3}, "thermal_pressure_by_axis_at_300_K_MPa_per_K": {"a": 1.3, "b": 1.3, "c": 1.4}, "compliances_at_0_K_per_TPa": {"S11 + S12": 4.76, "S13": -0.8, "S33": 5.35}, "mean_linear_expansion_by_temperature_1e-6_per_K": {"100 K": 1.4, "200 K": 4.1, "300 K": 5.3, "400 K": 5.8, "500 K": 6.0, "700 K": 6.3, "1000 K": 6.4, "1300 K": 6.4}, "mean_linear_expansion_from_300_to_1000_K_1e-6_per_K": 6.1, "fully_quasi_harmonic_expansion_at_300_K_1e-6_per_K": 5.4, "mean_gruneisen_parameter_at_300_K": 0.77, "mean_frequency_by_third_of_the_modes_cm-1": {"lowest": 107, "middle": 271, "highest": 370}, "gruneisen_parameter_by_third_of_the_modes": {"lowest": 0.0, "middle": 1.2, "highest": 1.3}, "part_of_mean_expansion_by_third_of_the_modes_1e-6_per_K": {"lowest": 0.0, "middle": 2.7, "highest": 2.6}, "thermal_pressure_at_300_K_MPa_per_K": 1.4, "zero_point_swelling_percent_of_volume": 0.46, "volume_at_300_K_Å3_per_atom": 20.4, "density_at_300_K_g_per_cm3": 4.1, "static_bulk_modulus_GPa": 87, "bulk_modulus_at_0_K_GPa": 86, "bulk_modulus_at_300_K_GPa": 85, "heat_capacity_at_constant_pressure_at_300_K_J_per_K_mol_atoms": 21.8, "specific_heat_at_300_K_J_per_g_K": 0.434, "calculated_wavevectors": [{"at": "q = (0, 0, 1/6)", "percent_of_zone": 1.9, "modes_as_cm-1_and_gruneisen_parameter": [[29, 0.0], [29, 0.0], [60, 1.3], [81, -0.9], [81, -0.9], [225, 0.94], [349, 1.38], [349, 1.38], [358, 1.22], [358, 1.22], [374, 1.23], [393, 1.03]]}, {"at": "A", "percent_of_zone": 0.9, "modes_as_cm-1_and_gruneisen_parameter": [[69, -0.4], [69, -0.4], [69, -0.4], [69, -0.4], [164, 1.1], [164, 1.1], [352, 1.3], [352, 1.3], [352, 1.3], [352, 1.3], [384, 1.1], [384, 1.1]]}, {"at": "q = (1/6, 0, 1/6)", "percent_of_zone": 11.1, "modes_as_cm-1_and_gruneisen_parameter": [[61, 0.0], [65, 0.2], [95, -0.5], [111, 1.1], [122, 0.3], [209, 1.04], [344, 1.33], [348, 1.41], [355, 1.27], [355, 1.31], [383, 1.25], [389, 1.05]]}, {"at": "q = (1/6, 0, 1/2)", "percent_of_zone": 5.6, "modes_as_cm-1_and_gruneisen_parameter": [[86, -0.2], [86, -0.2], [106, 0.4], [106, 0.4], [165, 1.1], [165, 1.1], [351, 1.34], [351, 1.34], [353, 1.33], [353, 1.33], [385, 1.12], [385, 1.12]]}, {"at": "q = (1/3, 0, 1/6)", "percent_of_zone": 11.1, "modes_as_cm-1_and_gruneisen_parameter": [[82, -0.5], [94, 0.0], [106, -0.6], [140, 0.4], [187, 0.95], [217, 1.1], [338, 1.33], [350, 1.46], [355, 1.35], [355, 1.35], [379, 1.14], [387, 1.31]]}, {"at": "q = (1/3, 0, 1/2)", "percent_of_zone": 5.6, "modes_as_cm-1_and_gruneisen_parameter": [[99, -0.4], [99, -0.4], [110, 0.0], [110, 0.0], [211, 1.03], [211, 1.03], [351, 1.41], [351, 1.41], [354, 1.35], [354, 1.35], [377, 1.21], [377, 1.21]]}, {"at": "q = (1/2, 0, 1/6)", "percent_of_zone": 5.6, "modes_as_cm-1_and_gruneisen_parameter": [[87, -0.8], [107, -0.8], [113, 0.1], [132, 0.2], [219, 0.78], [225, 1.15], [342, 1.42], [349, 1.23], [352, 1.48], [355, 1.39], [378, 1.28], [382, 1.35]]}, {"at": "L", "percent_of_zone": 2.8, "modes_as_cm-1_and_gruneisen_parameter": [[102, -0.6], [102, -0.6], [105, -0.3], [105, -0.3], [236, 0.96], [236, 0.96], [352, 1.43], [352, 1.43], [361, 1.37], [361, 1.37], [365, 1.26], [365, 1.26]]}, {"at": "q = (1/6, 1/6, 1/6)", "percent_of_zone": 11.1, "modes_as_cm-1_and_gruneisen_parameter": [[85, -0.1], [97, 0.3], [118, 0.0], [139, 0.3], [159, 1.0], [207, 1.12], [334, 1.3], [345, 1.43], [358, 1.36], [360, 1.33], [383, 1.12], [386, 1.3]]}, {"at": "q = (1/6, 1/6, 1/2)", "percent_of_zone": 5.6, "modes_as_cm-1_and_gruneisen_parameter": [[107, 0.2], [107, 0.2], [114, 0.1], [114, 0.1], [191, 1.06], [191, 1.06], [345, 1.37], [345, 1.37], [358, 1.36], [358, 1.36], [381, 1.18], [381, 1.18]]}, {"at": "q = (1/3, 1/6, 1/6)", "percent_of_zone": 22.2, "modes_as_cm-1_and_gruneisen_parameter": [[107, 0.0], [117, 0.1], [128, 0.0], [136, 0.2], [200, 0.96], [217, 1.11], [328, 1.32], [339, 1.39], [361, 1.36], [367, 1.39], [380, 1.28], [383, 1.33]]}, {"at": "q = (1/3, 1/6, 1/2)", "percent_of_zone": 11.1, "modes_as_cm-1_and_gruneisen_parameter": [[102, -0.4], [102, -0.4], [127, 0.1], [127, 0.1], [223, 0.99], [223, 0.99], [342, 1.39], [342, 1.39], [360, 1.37], [360, 1.37], [376, 1.3], [376, 1.3]]}, {"at": "q = (1/3, 1/3, 1/6)", "percent_of_zone": 3.7, "modes_as_cm-1_and_gruneisen_parameter": [[124, 0.1], [124, 0.1], [139, 0.2], [144, 0.3], [207, 1.1], [207, 1.1], [327, 1.33], [327, 1.33], [368, 1.38], [368, 1.38], [380, 1.32], [383, 1.36]]}, {"at": "H", "percent_of_zone": 1.9, "modes_as_cm-1_and_gruneisen_parameter": [[99, -0.6], [99, -0.6], [144, 0.3], [144, 0.3], [225, 1.01], [225, 1.01], [337, 1.38], [337, 1.38], [356, 1.38], [356, 1.38], [381, 1.34], [381, 1.34]]}]}, "measured": ["Measured on GaP (F-43m): Grüneisen parameter 0.76 (high-temperature value, thermal expansion).", "Measured on GaP (F-43m): bulk modulus 89.3 GPa.", "Measured on GaP (F-43m): bulk modulus 88.7 GPa.", "Measured on GaP (F-43m): density 4.13 g/cm³ (theoretical density).", "Measured on GaP (zinc blende, F-43m): density 4.1 g/cm³ (direct measurement).", "Measured on GaP (F-43m): heat capacity 43.8 J/(mol K) (298 K).", "Measured on GaP (F-43m): heat capacity 44.2 J/(mol K) (300 K).", "Measured on GaP (F-43m): heat capacity 43.2 J/(mol K), or 21.6 J/(K·mol of atoms) (300 K).", "Measured on GaP (zincblende, F-43m): linear thermal expansion coefficient 5.3 10⁻⁶/K (single crystal, 300 K, n-type, 1-8e16 cm-3).", "Measured on GaP (zincblende, F-43m): linear thermal expansion coefficient 5.3 10⁻⁶/K (300 K).", "Measured on GaP (cubic, F-43m): linear thermal expansion coefficient 5.3 10⁻⁶/K.", "Measured on GaP (F-43m): volume 20.24 Å³/atom (diffraction)."], "structure": {"cell": {"a": 3.844, "c": 6.334}, "sites": [["Ga", "2b", "1/3", "2/3", 0], ["P", "2b", "1/3", "2/3", 0.3739]], "relaxed_in": "r²SCAN", "starting_structure": "a calculated one from the Open Quantum Materials Database"}, "ground_state": {"method": "r²SCAN", "program": "dft", "energy_above_hull_meV_per_atom": 10, "magnetic_order": "none"}, "notes_on_the_results": {"notes": ["As a check, a set that samples the zone more coarsely (4 special wavevectors, in supercells of up to 16 atoms) gives a mean coefficient of 5.2 × 10⁻⁶/K and a mean Grüneisen parameter of 0.75, both at 300 K. Along an axis the two sets' coefficients differ by up to 0.2 × 10⁻⁶/K. Both sets were chosen by the learned potentials PET-OMAD and PET-MAD, which give 5.3 and 6.2 × 10⁻⁶/K for the mean coefficient at 300 K, on structures that the potentials relaxed and DFT didn't.", "In the coarser set of wavevectors, the Grüneisen parameters of the groups of modes differ by up to 0.06, and their mean frequencies by up to 1%.", "Modes with a negative Grüneisen parameter cancel 6% of what the rest adds to the mean coefficient. In the coarser set that share is 8%.", "In DFT the crystal has no imaginary mode at the wavevectors that were calculated for these numbers, near the volume that zero-point motion gives it. It is stable throughout the zone in the learned potentials PET-OMAD, PET-MAD and PET-OMat, on structures that the potentials relaxed and DFT didn't.", "A separate calculation of its harmonic spectrum, by frozen waves, found no imaginary mode at its own wavevectors.", "The remaining notes are on the crystal's structure and ground state.", "The crystal lies 10 meV per atom above another structure of this formula, a measured one (COD 9008846) in space group F-43m."]}, "run_times": {"this_property": ["The learned potential PET-OMAD, relaxation, and quasi-harmonic phonons in supercells (4-atom unit cell): 69 s on 4 vCPUs (AMD EPYC).", "The learned potential PET-MAD, relaxation, and quasi-harmonic phonons in supercells (4-atom unit cell): 98 s on 4 vCPUs (AMD EPYC).", "The learned potential PET-OMat, relaxation, and quasi-harmonic phonons in supercells (4-atom unit cell): 66 s on 4 vCPUs (AMD EPYC).", "r²SCAN single point, 36 runs: from 5 s (4 atoms, 320 k-points) to 23 s (8 atoms, 160 k-points) on 4 vCPUs (AMD EPYC), summing to 8.2 min.", "r²SCAN single point, 320 runs: from 7 s (16 atoms, 80 k-points) to 31 s (24 atoms, 56 k-points) on 16 vCPUs (AMD EPYC), summing to 89 min.", "Together these used 24 vCPU-hours."]}}